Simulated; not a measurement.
{"formula": "Li2Te", "space_group": "Fm-3m", "property": "infrared spectrum", "method": {"name": "r²SCAN, from the harmonic vibrations at Γ and the Born charges", "program": "dft", "known_error": "In our tests of r²SCAN on 200 measured infrared and Raman lines of 41 crystals, half of the frequencies were within 1.6% and nine in ten within 7%, soft ones worst, but no intensity was compared with a measurement."}, "notes": ["By symmetry, the optical modes are T2g, seen in Raman spectra alone; and T1u, seen in infrared spectra alone.", "The lines are at their harmonic, transverse frequencies. Stability away from Γ wasn't calculated. Intensities are areas, averaged over directions and for a mole of the formula as it's written. A relative one has the largest as 100, and is null where symmetry forbids the line. Only the main shares of the kinetic energy are given.", "The values leave out spin–orbit coupling.", "The remaining notes are on the crystal's structure and ground state.", "The gap in r²SCAN is typically 20 to 30% too narrow, by our tests.", "With spin–orbit coupling a gap in r²SCAN is usually too narrow, so it needn't be nearer the real one than the gap without."], "caution": "The crystal's structure or ground state is in some doubt; see the notes after the results.", "values": {"infrared_active_lines": 1, "strongest_line_cm-1": 251, "its_intensity_km_per_mol": 915, "total_intensity_km_per_mol": 915, "highest_polar_longitudinal_frequency_cm-1": 334, "lines": [{"frequency_cm-1": 251, "symmetry": "T1u", "relative_intensity": 100, "raman_active": false, "kinetic_energy": "Li 90%"}, {"frequency_cm-1": 301, "symmetry": "T2g", "relative_intensity": null, "raman_active": true, "kinetic_energy": "Li 100%"}]}, "structure": {"cell": {"a": 6.512}, "sites": [["Li", "8c", 0.25, 0.25, 0.25], ["Te", "4a", 0, 0, 0]], "relaxed_in": "r²SCAN", "starting_structure": "a measured one from the Crystallography Open Database"}, "ground_state": {"method": "r²SCAN", "program": "dft", "energy_above_hull_meV_per_atom": 0, "magnetic_order": "none"}, "notes_on_the_results": {"notes": ["The Born charges, as means over directions and each element's atoms, are 0.99 for Li and −1.98 for Te. A flat surface's strongest phonon polariton, at which the permittivity is −1, lies at 321 cm⁻¹.", "The remaining notes are on the crystal's structure and ground state.", "Learned potentials relaxed some other structures of this formula and put them higher, and DFT didn't calculate them, so one may still be lower."]}, "run_times": {"this_property": ["r²SCAN DFPT Γ-point phonons, permittivity and Born charges with their ground state (3 atoms, 5×5×5 k-mesh, further k-points of its own for the field's response): 8 s on 4 vCPUs (Intel Xeon Platinum 8488C)."]}}